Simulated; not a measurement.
{"formula": "Au2SnBi", "space_group": "Pm", "property": "orbital make-up of the electronic states", "method": {"name": "r²SCAN, with Löwdin's projections of the states", "program": "our DFT code", "known_error": "In our tests on 61 crystals, our DFT code and VASP agreed within 0.05 eV on a centre and 1 point on a share nine times in ten, but another choice of orbitals often changes a share by 10 to 60% of itself, and typically moves a centre by 0.1 eV, or by 0.3 for an early metal's d and 0.7 for a metal's p."}, "notes": ["Our DFT code projects the states on free atoms' orbitals, made orthogonal by Löwdin's method, and our own script averages over energy, so counts and shares are approximate.", "A shell's centre is the mean energy of the middle 80% of its filled states, over all its element's atoms, and its marks are the means around their 10% and 90% points. Its count includes its share of the bonds, so a formally empty shell has one too.", "Energies are from the Fermi level, and states are counted down to −12 eV, or −17 for Sn 5s, Sn 5p, Bi 6s and Bi 6p. A shell may have gaps between its marks, so its centre is a mean and needn't be a level. Weight in a distant band can pull a mark far out, and the centre too.", "Densities of states are of both spins, and are converged to about 5%, except beside narrow peaks and in dips. Those at the Fermi level are averaged over about 0.1 eV, so beside a steep edge they take in its tail.", "The rest of the states lies in shells that aren't named, such as most elements' outer s, or in no orbital, as between the atoms. Most metals' empty p shells aren't projected on, so their neighbours' counts and shares take in part of that weight.", "These states are calculated without spin–orbit coupling, which would split Au 5d, Bi 6p and Sn 5p."], "values": {"filled_shells": {"Au 5d": {"electrons_per_atom": 9.6, "centre_eV": -4.81, "lower_mark_eV": -5.9, "upper_mark_eV": -3.4}, "Sn 5s": {"electrons_per_atom": 1.8, "centre_eV": -6.88, "lower_mark_eV": -8.9, "upper_mark_eV": -1.7}, "Sn 5p": {"electrons_per_atom": 2.5, "centre_eV": -3.39, "lower_mark_eV": -7.1, "upper_mark_eV": -0.5}, "Bi 6s": {"electrons_per_atom": 1.9, "centre_eV": -11.01, "lower_mark_eV": -12.4, "upper_mark_eV": -3.8}, "Bi 6p": {"electrons_per_atom": 3.2, "centre_eV": -3.46, "lower_mark_eV": -6.9, "upper_mark_eV": -0.5}}, "states_at_the_fermi_level_per_eV_per_atom": 0.43, "mean_states_per_eV_per_atom_in_ranges_from_the_fermi_level": {"−1.5 to 0 eV": 0.42, "−0.3 to 0 eV": 0.43, "0 to 0.3 eV": 0.42, "0 to 1.5 eV": 0.39}, "shares_at_the_fermi_level_percent": {"Bi 6p": 34, "Sn 5p": 30, "Au 5d": 12, "Sn 5s": 6, "Bi 6s": 2, "the rest": 16}, "states_at_the_fermi_level_per_eV_per_atom_of_its_element": {"Au 5d": 0.1, "Sn 5s": 0.1, "Sn 5p": 0.53, "Bi 6s": 0.03, "Bi 6p": 0.59}}, "structure": {"cell": {"a": 4.227, "b": 4.009, "c": 5.742, "beta": 105.98}, "sites": [["Au", "1a", 0, 0, 0], ["Au", "1b", 0.3028, 0.5, 0.3813], ["Sn", "1a", 0.8305, 0, 0.4778], ["Bi", "1b", 0.4702, 0.5, 0.9013]], "relaxed_in": "r²SCAN", "starting_structure": "a calculated one, made by putting other elements into a structure from the Materials Project or the Crystallography Open Database and relaxing it with the learned potential PET-OMat"}, "ground_state": {"method": "r²SCAN", "program": "our DFT code", "energy_above_hull_meV_per_atom": 44, "magnetic_order": "none"}, "notes_on_the_results": {"notes": ["Within 1.5 eV of the Fermi level the density of states, per eV and atom and averaged over about 0.1 eV, is highest (0.43) at the Fermi level. Within 1.5 eV of the Fermi level it is lowest (0.36) at +1.30 eV.", "The remaining notes are on the crystal's structure and ground state.", "The crystal's relaxation began in space group Cm with 8 atoms in the primitive cell, and ended within 0.03 Å of the higher symmetry of space group Pm.", "Another structure of this formula, one from Alexandria in space group Pmmn, lies 44 meV per atom below the crystal."]}, "run_times": {"this_property": ["Our DFT code, r²SCAN single point with density of states (4 atoms, 567 k-points, 3,072-point k-mesh for the density of states): 31 s on 16 vCPUs (AMD EPYC)."]}}